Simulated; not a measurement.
{"formula": "Zr3CrCo8", "space_group": "R3m", "property": "plasma frequency and Fermi velocity", "method": {"name": "r²SCAN", "program": "The DFT code and BoltzTraP2 26.3.1", "known_error": "In our tests on 28 metals, its plasma frequencies missed the measured ones by 13% in the median and were mostly too high, most of all in the magnets Fe and FeSn, at 1.7 and 2.6 times the measured."}, "notes": ["BoltzTraP2 interpolated the bands from 396 irreducible k-points. The sums over the Fermi surface are at 300 K, without spin–orbit coupling. The plasma frequency is Drude's, unscreened. All electrons are taken to have one mean free path λ, which isn't calculated. Correlations that make electrons heavier are left out.", "These are the figures of the magnetic order that is given, and can change much with that order.", "The remaining notes are on the crystal's structure and ground state.", "r²SCAN puts the magnetic metals Cr, Fe and Co too low in energy beside many of their compounds, so one that has been made can seem unstable, most of all where that element is among its competing phases.", "r²SCAN can give a metal moments that are too large, or that the real one lacks, and can choose the wrong order."], "values": {"plasma_frequency_eV": 2.42, "rms_fermi_velocity_1e5_m_per_s": 1.72, "resistivity_times_mean_free_path_1e-16_ohm_m2": 16.8, "lowest_plasma_frequency_eV": 1.89, "highest_plasma_frequency_eV": 2.65, "resistivity_times_mean_free_path_along_best_axis_1e-16_ohm_m2": 15.0, "resistivity_times_mean_free_path_along_worst_axis_1e-16_ohm_m2": 21.9, "spin_polarisation_of_current_percent": 15}, "structure": {"cell": {"a": 4.854, "c": 23.905}, "sites": [["Zr", "3a", 0, 0, 0], ["Zr", "3a", 0, 0, 0.1291], ["Zr", "3a", 0, 0, 0.5128], ["Cr", "3a", 0, 0, 0.6325], ["Co", "3a", 0, 0, 0.3176], ["Co", "3a", 0, 0, 0.8174], ["Co", "9b", 0.1669, 0.8331, 0.4009], ["Co", "9b", 0.1666, 0.8334, 0.9012]], "relaxed_in": "r²SCAN", "starting_structure": "a calculated one from the Alexandria database"}, "ground_state": {"method": "r²SCAN", "program": "dft", "energy_above_hull_meV_per_atom": 38, "magnetic_order": "ferromagnetic"}, "notes_on_the_results": {"notes": ["The plasma frequency is 2.65 eV in the ab plane and 1.89 along c, with a root mean square of 2.42.", "The resistivity times λ is 15.0 × 10⁻¹⁶ Ω m² in the ab plane and 21.9 along c, with a harmonic mean of 16.8.", "The mean plasma frequency is 1.84 eV for the majority spin and 1.58 eV for the minority spin, which add in squares. In these sums the two spins have 0.27 and 0.76 states per eV and atom, with root-mean-square velocities of 2.55 and 1.30 × 10⁵ m/s. With one relaxation time, the current's spin polarisation is 15%, in favour of the majority spin."]}, "run_times": {"this_property": ["r²SCAN single point with band energies, 6 runs (12 atoms, 784 k-points, spin-polarised): from 21 s (bands at 58 k-points) to 3.6 min (bands at 144 k-points) on 16 vCPUs, summing to 8.6 min.", "BoltzTraP2, band interpolation and Boltzmann transport, 3 runs (12 atoms): from 9 s (20 bands, 58 irreducible k-points) to 10 s (21 bands, 396 irreducible k-points) on 4 vCPUs (AMD EPYC), summing to 28 s.", "Together these used 2.3 vCPU-hours."]}}